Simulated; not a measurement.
{"formula": "Ti5IrZn4", "space_group": "P4/mmm", "property": "orbital make-up of the electronic states", "method": {"name": "r²SCAN, with Löwdin's projections of the states", "program": "our DFT code", "known_error": "In our tests on 61 crystals, our DFT code and VASP agreed within 0.05 eV on a centre and 1 point on a share nine times in ten, but another choice of orbitals often changes a share by 10 to 60% of itself, and typically moves a centre by 0.1 eV, or by 0.3 for an early metal's d and 0.7 for a metal's p."}, "notes": ["Our DFT code projects the states on free atoms' orbitals, made orthogonal by Löwdin's method, and our own script averages over energy, so counts and shares are approximate.", "A shell's centre is the mean energy of the middle 80% of its filled states, over all its element's atoms, and its marks are the means around their 10% and 90% points. Its count includes its share of the bonds, so a formally empty shell has one too.", "In our tests against measurement (in arXiv:1505.05245 and arXiv:2007.11150), r²SCAN put the d states of Zn and Cd 1.6 to 3.2 eV too high.", "Energies are from the Fermi level, and states are counted down to −12 eV, or −17 for Ti 3d and Zn 3d. A shell may have gaps between its marks, so its centre is a mean and needn't be a level. Weight in a distant band can pull a mark far out, and the centre too.", "Densities of states are of both spins, and are converged to about 5%, except beside narrow peaks and in dips. Those at the Fermi level are averaged over about 0.1 eV, so beside a steep edge they take in its tail.", "The rest of the states lies in shells that aren't named, such as most elements' outer s, or in no orbital, as between the atoms. Most metals' empty p shells aren't projected on, so their neighbours' counts and shares take in part of that weight.", "These states are calculated without spin–orbit coupling, which would split Ir 5d."], "values": {"filled_shells": {"Ti 3d": {"electrons_per_atom": 3.1, "centre_eV": -1.83, "lower_mark_eV": -5.0, "upper_mark_eV": -0.4}, "Ir 5d": {"electrons_per_atom": 8.0, "centre_eV": -3.93, "lower_mark_eV": -5.4, "upper_mark_eV": -2.2}, "Zn 3d": {"electrons_per_atom": 9.9, "centre_eV": -7.5, "lower_mark_eV": -7.7, "upper_mark_eV": -7.2}}, "states_at_the_fermi_level_per_eV_per_atom": 0.57, "mean_states_per_eV_per_atom_in_ranges_from_the_fermi_level": {"−1.5 to 0 eV": 0.71, "−0.3 to 0 eV": 0.44, "0 to 0.3 eV": 0.86, "0 to 1.5 eV": 1.21}, "shares_at_the_fermi_level_percent": {"Ti 3d": 76, "Ir 5d": 14, "Zn 3d": 1, "the rest": 9}, "states_at_the_fermi_level_per_eV_per_atom_of_its_element": {"Ti 3d": 0.87, "Ir 5d": 0.79, "Zn 3d": 0.012}}, "structure": {"cell": {"a": 3.119, "c": 15.543}, "sites": [["Ti", "1a", 0, 0, 0], ["Ti", "2g", 0, 0, 0.2009], ["Ti", "2g", 0, 0, 0.4019], ["Ir", "1d", 0.5, 0.5, 0.5], ["Zn", "2h", 0.5, 0.5, 0.1001], ["Zn", "2h", 0.5, 0.5, 0.3005]], "relaxed_in": "r²SCAN", "starting_structure": "a calculated one from the Alexandria database"}, "ground_state": {"method": "r²SCAN", "program": "our DFT code", "energy_above_hull_meV_per_atom": 60, "magnetic_order": "none"}, "notes_on_the_results": {"notes": ["Within 1.5 eV of the Fermi level the density of states, per eV and atom and averaged over about 0.1 eV, is highest (1.53) at +0.95 eV. Within 1.5 eV of the Fermi level it is lowest (0.43) at −0.20 eV."]}, "run_times": {"this_property": ["Our DFT code, r²SCAN single point with density of states (10 atoms, 363 k-points, 2,205-point k-mesh for the density of states): 15 s on 16 vCPUs (AMD EPYC)."]}}